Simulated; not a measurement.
{"formula": "Mg6ZrS8", "space_group": "Fm-3m", "property": "orbital make-up of the electronic states", "method": {"name": "r²SCAN, with Löwdin's projections of the states", "program": "our DFT code", "known_error": "In our tests on 61 crystals, our DFT code and VASP agreed within 0.05 eV on a centre and 1 point on a share nine times in ten, but another choice of orbitals often changes a share by 10 to 60% of itself, and typically moves a centre by 0.1 eV, or by 0.3 for an early metal's d and 0.7 for a metal's p."}, "notes": ["Our DFT code projects the states on free atoms' orbitals, made orthogonal by Löwdin's method, and our own script averages over energy, so counts and shares are approximate.", "A shell's centre is the mean energy of the middle 80% of its filled states, over all its element's atoms, and its marks are the means around their 10% and 90% points. Its count includes its share of the bonds, so a formally empty shell has one too.", "Energies are from the valence-band top, and states are counted down to −17 eV. A shell may have gaps between its marks, so its centre is a mean and needn't be a level. Weight in a distant band can pull a mark far out, and the centre too.", "The shares of the highest filled and the lowest empty state are means over any states that are degenerate with them. Those within 0.3 eV can differ, since a flatter band nearby can outweigh that state.", "The rest of the states lies in shells that aren't named, such as most elements' outer s, or in no orbital, as between the atoms. Most metals' empty p shells aren't projected on, so their neighbours' counts and shares take in part of that weight.", "The remaining notes are on the crystal's structure and ground state.", "The gap in r²SCAN is typically 20 to 30% too narrow, by our tests."], "structure": {"cell": {"a": 10.441}, "sites": [["Mg", "24d", 0, 0.25, 0.25], ["Zr", "4a", 0, 0, 0], ["S", "8c", 0.25, 0.25, 0.25], ["S", "24e", 0.2457, 0, 0]], "relaxed_in": "r²SCAN", "starting_structure": "a calculated one, made by putting other elements into a structure from the Materials Project or the Crystallography Open Database and relaxing it with the learned potential PET-OMat"}, "values": {"filled_shells": {"Zr 4d": {"electrons_per_atom": 2.6, "centre_eV": null, "lower_mark_eV": null, "upper_mark_eV": -1.5}, "S 3p": {"electrons_per_atom": 5.3, "centre_eV": -2.12, "lower_mark_eV": -4.0, "upper_mark_eV": -0.7}}, "shares_within_0.3_eV_of_the_valence_band_top_percent": {"S 3p": 98, "the rest": 2}, "shares_within_0.3_eV_of_the_conduction_band_bottom_percent": {"Zr 4d": 76, "S 3p": 10, "the rest": 14}, "shares_of_the_highest_filled_state_percent": {"S 3p": 99, "the rest": 1}, "shares_of_the_lowest_empty_state_percent": {"Zr 4d": 80, "S 3p": 5, "the rest": 15}}, "ground_state": {"method": "r²SCAN", "program": "our DFT code", "energy_above_hull_meV_per_atom": 17, "magnetic_order": "none"}, "notes_on_the_results": {"notes": ["Part of Zr 4d lies far down, among the s bands, which pull its lower mark down to −10.5 eV, and can pull its centre too, which comes out at −3.42 eV, so neither is given as a value."]}, "run_times": {"this_property": ["Our DFT code, r²SCAN single point with density of states (15 atoms, 4×4×4 k-mesh, 9×9×9 k-mesh for the density of states): 8 s on 16 vCPUs (AMD EPYC)."]}}